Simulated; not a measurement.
{"formula": "Ca2MgAl2", "space_group": "Immm", "property": "electric field gradients and quadrupole couplings", "method": {"name": "r²SCAN", "program": "dft", "known_error": "In our tests on 74 crystals, 83 quadrupole couplings of various elements lay typically 10% from the measured ones, and within 25% four times in five, though small ones can be far off."}, "notes": ["The gradients are for atoms at rest. Vzz is the tensor's principal value of largest size. A coupling is the size of eQVzz/h, for the isotope's tabulated quadrupole moment Q (Stone, IAEA, INDC(NDS)-0833, 2021)."], "caution": "Some of these results are doubtful; see the notes after them.", "structure": {"cell": {"a": 4.724, "b": 5.867, "c": 9.638}, "sites": [["Ca", "4i", 0, 0, 0.3043], ["Mg", "2b", 0, 0.5, 0.5], ["Al", "4g", 0, 0.2656, 0]], "relaxed_in": "r²SCAN", "starting_structure": "a calculated one from the Alexandria database"}, "values": {"sites": {"Ca": {"Vzz_1e21_V_per_m2": -1.1, "asymmetry": 0.37, "isotope": "43Ca", "quadrupole_coupling_size_MHz": 1.08, "highest_NQR_line_MHz": 0.228}, "Mg": {"Vzz_1e21_V_per_m2": 1.85, "asymmetry": 0.15, "isotope": "25Mg", "quadrupole_coupling_size_MHz": 8.89, "highest_NQR_line_MHz": 2.66}, "Al": {"Vzz_1e21_V_per_m2": -1.15, "asymmetry": 0.84, "Vzz_axis": "along a", "isotope": "27Al", "quadrupole_coupling_size_MHz": 4.09, "highest_NQR_line_MHz": 1.11}}}, "ground_state": {"method": "r²SCAN", "program": "dft", "energy_above_hull_meV_per_atom": 73, "magnetic_order": "none"}, "notes_on_the_results": {"notes": ["At Al, a coarser mesh of k-points changes the gradient by 6%.", "By Löwdin's projections, Al's p orbital along the axis of Vzz holds 1.07 electrons, and the two across it 0.90 each on average. These counts move charge from anions to cations, so they compare only between sites with like neighbours, and to about 0.03 electron. In our tests an imbalance of under 0.2 electron followed the gradient poorly.", "At Ca and Mg, a coarser mesh of k-points may change the gradient by up to a quarter, or by 0.04 × 10²¹ V/m² where it is small.", "Where the asymmetry is near 1, Vzz's sign and axis say little."]}, "run_times": {"this_property": ["r²SCAN single point with electric field gradients (5 atoms, 3,456 k-points): 5 s on 16 vCPUs (AMD EPYC).", "r²SCAN single point with electric field gradients (5 atoms, 1,568 k-points): 13 s on 4 vCPUs (AMD EPYC).", "r²SCAN single point (5 atoms, 784 k-points): 11 s on 4 vCPUs (AMD EPYC).", "Together these used 2.9 vCPU-minutes."]}}